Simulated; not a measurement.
{"formula": "Ca2Sb", "space_group": "I4/mmm", "property": "electronic permittivity and Born charges", "method": {"name": "HSE06 perturbation theory, with the ions held, on the structure from r²SCAN+rVV10", "program": "dft", "known_error": "In our tests of HSE06 on 19 crystals without moments, the electronic permittivity was typically 2% from the measured one, and at worst 35% too low."}, "notes": ["The indices and the reflectance, at normal incidence, hold well below the gap and above the vibrations, and the polarisability is by Clausius and Mossotti's relation. A single permittivity is a mean over directions, and the single index and the reflectance follow from the mean electronic permittivity. The principal indices are listed lowest first, and the birefringence is their spread.", "Tensors have x along a and y in the plane of a and b, and a Born tensor is that of the atom at its site's listed position, with a row for each direction of the field. An element's sites are numbered in the structure's order.", "The structure's stability wasn't tested in HSE06.", "The remaining notes are on the crystal's structure and ground state.", "The ground state's two gaps alone don't show whether spin–orbit coupling has inverted the bands."], "caution": "Some of these results are doubtful; see the notes after them.", "values": {"electronic_permittivity": 10.9, "refractive_index": 3.31, "principal_refractive_indices": [3.284, 3.284, 3.354], "birefringence": 0.07, "reflectance_below_the_gap": 0.287, "electronic_polarisability_Å3_per_formula_unit": 17.1, "electronic_permittivity_tensor": [[10.8, 0, 0], [0, 10.8, 0], [0, 0, 11.2]], "born_charges_e": [{"site": "Ca1", "mean": 1.07, "tensor": [[2.33, 0, 0], [0, 0.04, 0], [0, 0, 0.84]]}, {"site": "Ca2", "mean": 2.31, "tensor": [[2.13, 0, 0], [0, 2.13, 0], [0, 0, 2.66]]}, {"site": "Sb", "mean": -3.38, "tensor": [[-3.32, 0, 0], [0, -3.32, 0], [0, 0, -3.49]]}]}, "structure": {"cell": {"a": 4.74, "c": 16.645}, "sites": [["Ca", "4c", 0, 0.5, 0], ["Ca", "4e", 0, 0, 0.1752], ["Sb", "4e", 0, 0, 0.3644]], "relaxed_in": "r²SCAN+rVV10", "starting_structure": "a calculated one from the Materials Project"}, "ground_state": {"method": "r²SCAN+rVV10", "program": "dft", "energy_above_hull_meV_per_atom": 0, "magnetic_order": "none"}, "notes_on_the_results": {"notes": ["Where the gap without exact exchange is narrow or closed, as it is here, HSE06's electronic permittivity can be far off.", "Spin–orbit coupling may invert the bands, and these values, which leave it out, could then be far off.", "The remaining notes are on the crystal's structure and ground state.", "In r²SCAN+rVV10, a gap as narrow as this crystal's is often half the real one, or less."]}, "run_times": {"this_property": ["HSE06 single point (6 atoms, 75 k-points): 18 s on 16 vCPUs (AMD EPYC).", "HSE06 DFPT permittivity and Born charges with their ground state (6 atoms, 75 k-points, 144-point k-mesh for the field's response in a reduced basis, 3×3×3 k-mesh for the exact exchange in that response): 16 min on 32 vCPUs (AMD EPYC).", "Together these used 8.6 vCPU-hours."]}}